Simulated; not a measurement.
{"formula": "Mg5(BO3)3F", "space_group": "Pnma", "property": "electric field gradients and quadrupole couplings", "method": {"name": "r²SCAN", "program": "dft", "known_error": "In our tests on 74 crystals, 83 quadrupole couplings of various elements lay typically 10% from the measured ones, and within 25% four times in five, though small ones can be far off."}, "notes": ["The gradients are for atoms at rest. Vzz is the tensor's principal value of largest size. A coupling is the size of eQVzz/h, for the isotope's tabulated quadrupole moment Q (Stone, IAEA, INDC(NDS)-0833, 2021). A site's number counts its element's sites in the structure's order.", "The remaining notes are on the crystal's structure and ground state.", "The gap in r²SCAN is typically 20 to 30% too narrow, by our tests."], "caution": "Some of these results are doubtful; see the notes after them.", "values": {"sites": {"Mg1": {"Vzz_1e21_V_per_m2": -0.98, "asymmetry": 0.48, "isotope": "25Mg", "quadrupole_coupling_size_MHz": 4.69, "highest_NQR_line_MHz": 1.35}, "Mg2": {"Vzz_1e21_V_per_m2": 1.06, "asymmetry": 0.31, "isotope": "25Mg", "quadrupole_coupling_size_MHz": 5.11, "highest_NQR_line_MHz": 1.5}, "Mg3": {"Vzz_1e21_V_per_m2": 0.94, "asymmetry": 0.94, "isotope": "25Mg", "quadrupole_coupling_size_MHz": 4.55, "highest_NQR_line_MHz": 1.22}, "B1": {"Vzz_1e21_V_per_m2": 2.85, "asymmetry": 0.02, "Vzz_axis": "at 88° to its shortest bond (to O)", "isotope": "11B", "quadrupole_coupling_size_MHz": 2.8, "highest_NQR_line_MHz": 1.4}, "B2": {"Vzz_1e21_V_per_m2": 2.9, "asymmetry": 0.02, "Vzz_axis": "at 88° to its shortest bond (to O)", "isotope": "11B", "quadrupole_coupling_size_MHz": 2.85, "highest_NQR_line_MHz": 1.42}, "O1": {"Vzz_1e21_V_per_m2": -5.76, "asymmetry": 0.97, "isotope": "17O", "quadrupole_coupling_size_MHz": 3.56, "highest_NQR_line_MHz": 0.948}, "O2": {"Vzz_1e21_V_per_m2": -6.1, "asymmetry": 0.78, "isotope": "17O", "quadrupole_coupling_size_MHz": 3.78, "highest_NQR_line_MHz": 1.04}, "O3": {"Vzz_1e21_V_per_m2": -6.21, "asymmetry": 0.94, "isotope": "17O", "quadrupole_coupling_size_MHz": 3.84, "highest_NQR_line_MHz": 1.03}, "O4": {"Vzz_1e21_V_per_m2": 5.65, "asymmetry": 0.98, "isotope": "17O", "quadrupole_coupling_size_MHz": 3.49, "highest_NQR_line_MHz": 0.928}, "O5": {"Vzz_1e21_V_per_m2": 5.78, "asymmetry": 0.96, "isotope": "17O", "quadrupole_coupling_size_MHz": 3.58, "highest_NQR_line_MHz": 0.953}, "F": {"Vzz_1e21_V_per_m2": -3.32, "asymmetry": 0.9}}}, "structure": {"cell": {"a": 10.046, "b": 14.822, "c": 4.528}, "sites": [["Mg", "4c", 0.0808, 0.25, 0.0027], ["Mg", "8d", 0.1312, 0.0571, 0.4996], ["Mg", "8d", 0.1515, 0.6487, 0.4891], ["B", "4c", 0.2223, 0.25, 0.4538], ["B", "8d", 0.0743, 0.576, 0.0354], ["O", "4c", 0.2537, 0.25, 0.7486], ["O", "8d", 0.0079, 0.1352, 0.8112], ["O", "8d", 0.0542, 0.5546, 0.7431], ["O", "8d", 0.1845, 0.5455, 0.194], ["O", "8d", 0.2007, 0.171, 0.2975], ["F", "4c", 0.4427, 0.25, 0.1849]], "relaxed_in": "r²SCAN", "starting_structure": "a calculated one from the Materials Project"}, "ground_state": {"method": "r²SCAN", "program": "dft", "energy_above_hull_meV_per_atom": 0, "magnetic_order": "none"}, "notes_on_the_results": {"notes": ["By Löwdin's projections, B1's p orbital along the axis of Vzz holds 0.54 electrons, and the two across it 0.65 each on average; B2's p orbital along the axis of Vzz holds 0.54 electrons, and the two across it 0.65 each on average. These counts move charge from anions to cations, so they compare only between sites with like neighbours, and to about 0.03 electron. In our tests an imbalance of under 0.2 electron followed the gradient poorly.", "Where the asymmetry is near 1, Vzz's sign and axis say little."]}, "run_times": {"this_property": ["r²SCAN single point with electric field gradients (72 atoms, 60 k-points): 22 s on 16 vCPUs (AMD EPYC).", "r²SCAN single point (72 atoms, 60 k-points): 41 s on 16 vCPUs (AMD EPYC).", "Together these used 17 vCPU-minutes."]}}